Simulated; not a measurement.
{"formula": "V4Cr3Fe", "space_group": "P4/mmm", "property": "magnetic ground state among collinear orders", "method": {"name": "r²SCAN", "program": "dft", "known_error": "On metals of V to Ni other than oxides and halides in our tests, it told rightly whether a magnet has a net moment or is an antiferromagnet in 82 of 96, made strong magnets' net moments 14% too large on average, and gave moments to 13 of 22 that have no magnetic order. Its competing phases and elements may have used any of our builds. Put on one zero, their energies agreed within 0.13 meV per atom in nine of ten, but about one magnetic run in fifty ended in another state."}, "notes": ["The moments are spins alone, and a site's is that within a sphere whose radius is about 0.4 of its atom's shortest bond.", "A label such as Cr1 counts that element's sites, in the structure's order.", "Moments that are too large can reverse the polarisation's sign, as they do in iron.", "r²SCAN puts the magnetic metals Cr, Fe and Co too low in energy beside many of their compounds, so one that has been made can seem unstable, most of all where that element is among its competing phases.", "In our tests r²SCAN made most magnetic metals' net moments too large, a few by over half. A weak moment can be several times too large, and even a large one may not be real."], "caution": "Some of these results are doubtful; see the notes after them.", "structure": {"cell": {"a": 4.147, "c": 5.864}, "sites": [["V", "4i", 0, 0.5, 0.2496], ["Cr", "1a", 0, 0, 0], ["Cr", "1b", 0, 0, 0.5], ["Cr", "1c", 0.5, 0.5, 0], ["Fe", "1d", 0.5, 0.5, 0.5]], "relaxed_in": "r²SCAN", "starting_structure": "a calculated one from the Alexandria database"}, "values": {"magnetic_order": "ferrimagnetic", "kind_of_order_is_decided_in_this_method": true, "net_moment_μB_per_formula_unit": 1.42, "magnetisation_T": 0.16, "site_moments_μB": {"V": -1.22, "Cr1": 1.67, "Cr2": 1.67, "Cr3": 1.63, "Fe": 1.97}, "spin_polarisation_at_fermi_level_percent": -55, "list_of_orders": [{"order": "the ground state's order (spins opposed in all of the Cr1–V pairs at 2.54 Å, none of the Cr3–Fe pairs at 2.93 Å, none of the Cr3–Cr3 pairs at 4.15 Å, none of the Fe–Fe pairs at 4.15 Å and none of the Cr1–Fe pairs at 4.15 Å)", "energy_meV_per_magnetic_atom": 0}, {"order": "spins opposed in none of the Cr3–Fe pairs at 2.93 Å, all of the Cr3–Cr3 pairs at 4.15 Å and all of the Fe–Fe pairs at 4.15 Å (no moment on V, 0.2 μB on only 1/3 of the Cr and 0.5 μB on Fe)", "energy_meV_per_magnetic_atom": 65}, {"order": "spins opposed in all of the Fe–Fe pairs at 4.15 Å (no moment on V, no moment on Cr and 0.5 μB on Fe)", "energy_meV_per_magnetic_atom": 65}]}, "ground_state": {"method": "r²SCAN", "program": "dft", "energy_above_hull_meV_per_atom": 4}, "notes_on_the_results": {"notes": ["By their coarse meshes of k-points, the list's energies can be several meV off.", "The polarisation is averaged over about 0.1 eV, and is negative since it favours the minority spin.", "Spins are opposed in all of the Cr1–V pairs at 2.54 Å and in all of the Cr3–V pairs at 2.54 Å.", "This is the lowest state found from 73 collinear starts. The list's distances and energies, per V or Cr or Fe atom, are from rougher runs with fewer k-points, on the structure relaxed from parallel spins. Some spins of a parallel start turned over by themselves, so there is no relaxed parallel state to compare with. One of the rougher runs did end with its spins parallel on Fe with Cr3 opposed (no moment on V, 0.1 μB on Cr and 0.3 μB on Fe), at +65 on the list's scale. The list leaves out further states, from +65 up."]}}